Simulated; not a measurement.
{"formula": "LaMgSi", "space_group": "I4/mmm", "property": "optical response and colour of a metal", "method": {"name": "r²SCAN", "program": "dft", "known_error": "In our tests on 21 metals, its reflectance near 633 nm missed the measured one by 4 percentage points in the median, but by 19 to 28 in copper, TiN and AuAl₂, and in an earlier test by 38 in VN."}, "notes": ["The spectrum is that of independent particles, without local fields or spin–orbit coupling. The free electrons' damping isn't calculated, but taken as 0.1 eV. The transitions between bands are smeared by 0.1 eV, and their lifetimes, which would smooth peaks and dips, are left out.", "A reflectance is a flat surface's at normal incidence, and the colour is that of its mirror reflection in daylight. They and ε are means over polarisations. The film is free-standing and has that mean ε, and the sunlight is AM1.5G. The sphere is far smaller than the wavelength, and a value for a range is a mean over photon energy. The dip is the lowest clear local minimum from 390 to 750 nm, and its place is only rough.", "r²SCAN misplaces the f levels of La, so the transitions from or to them are unreliable.", "The lowest plasmon is taken as the first energy at which ε₁ rises through zero with an ε₂ under 2, or under 5 if that zero is sharp. The strongest peak of energy loss can lie far higher. Over 8 eV ε₁ often grazes zero, so the plasmon can be many eV wide, and another zero could have counted. Its energy hasn't been tested against measurement."], "values": {"unscreened_plasma_energy_of_free_electrons_eV": 2.0, "least_unscreened_plasma_energy_over_polarisations_eV": 1.77, "polarisation_of_plasmon_and_onset": "across c", "lowest_plasmon_eV": 13.1, "interband_onset_eV": null, "reflectance_percent": {"450 nm": 46, "550 nm": 46, "633 nm": 46, "650 nm": 45}, "permittivity_at_633_nm": {"ε1": 8.2, "ε2": 17}, "dip_in_reflectance": {"wavelength_nm": 720, "reflectance_percent": 44}, "interband_ε2": {"0.5 eV": 37, "0.75 eV": 30, "1 eV": 21, "1.25 eV": 18, "1.5 eV": 16, "2 eV": 17, "3 eV": 17, "5 eV": 10}, "colour_CIELAB": {"L*": 74, "a*": -1, "b*": -1, "C*": 1}, "sunlight_absorbed_by_an_opaque_piece_percent": 52, "daylight_through_a_10_nm_film_percent": 26, "width_of_hyperbolic_range_eV": 0.0, "absorption_of_a_small_sphere_in_water_um2_per_um3": {"400 to 700 nm": 13, "700 to 1350 nm": 5.9}, "mean_interband_ε2_from_800_to_2500_nm": 24}, "structure": {"cell": {"a": 4.326, "c": 15.969}, "sites": [["La", "4e", 0, 0, 0.1675], ["Mg", "4c", 0, 0.5, 0], ["Si", "4e", 0, 0, 0.3742]], "relaxed_in": "r²SCAN", "starting_structure": "a calculated one from the Alexandria database"}, "ground_state": {"method": "r²SCAN", "program": "dft", "energy_above_hull_meV_per_atom": 24, "magnetic_order": "none"}, "notes_on_the_results": {"notes": ["The free electrons' plasma energy is 2.00 eV (2.1 across c and 1.8 along c). The plasmon is given for light polarised across c, where the crystal conducts best. That polarisation's ε₁ first rises through zero at 0.28 eV, but with an ε₂ of 63 that is too damped to count as a plasmon. The lowest zero that is sharp, or has little loss, is the plasmon at 13.10 eV. By axis, the lowest plasmons are: none under 8 eV (a zero at 0.28 eV is too damped) across c and 4.79 eV (a zero at 0.23 eV is too damped) along c.", "For light polarised across c, the ε₂ of the transitions between bands is already over 1 at 0.3 eV, the lowest energy that is looked at, so no onset is given. A clear window, in which it stays under 1 just above the plasmon, is looked for only where the plasmon lies under 5 eV.", "At 633 nm, depending on the polarisation, it reflects 48% across c and 41% along c, a contrast of 8 points by the unrounded values.", "Between 0.5 and 5 eV, a small sphere of it in water absorbs with its most prominent peak at 4.62 eV, where its cross-section for each volume is 63 μm² per μm³ and ε is −1.9 + 4.1i for the polarisation that absorbs most. The sphere's plasmon needs ε₁ near −3.5 and a small ε₂.", "From 4.11 eV to 4.46 eV, ε₁ is negative for one polarisation and positive for another, and that is the widest of several such stretches. But to count as hyperbolic it has to be larger in size than ε₂ in both, and no such range is 0.05 eV wide. Within that stretch it comes nearest at 4.32 eV, where ε is 0.88 + 10i across c and −4.8 + 6.0i along c."]}, "run_times": {"this_property": ["r²SCAN single point with independent-particle optics (6 atoms, 400 k-points, 200-point k-mesh for the optics, 92 bands, k·p interpolation between the k-points): 44 s on 4 vCPUs (AMD EPYC)."]}}